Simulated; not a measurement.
{"formula": "TbPdIn", "space_group": "P-62m", "property": "orbital make-up of the electronic states", "method": {"name": "r²SCAN, with Löwdin's projections of the states", "program": "our DFT code", "known_error": "In our tests on 61 crystals, our DFT code and VASP agreed within 0.05 eV on a centre and 1 point on a share nine times in ten, but another choice of orbitals often changes a share by 10 to 60% of itself, and typically moves a centre by 0.1 eV, or by 0.3 for an early metal's d and 0.7 for a metal's p."}, "notes": ["Our DFT code projects the states on free atoms' orbitals, made orthogonal by Löwdin's method, and our own script averages over energy, so counts and shares are approximate.", "A shell's centre is the mean energy of the middle 80% of its filled states, over all its element's atoms, and its marks are the means around their 10% and 90% points. Its count includes its share of the bonds, so a formally empty shell has one too.", "Energies are from the Fermi level, and states are counted down to −12 eV, or −17 for Tb 5d, In 5s and In 5p. A shell may have gaps between its marks, so its centre is a mean and needn't be a level. Weight in a distant band can pull a mark far out, and the centre too.", "Densities of states are of both spins, and are converged to about 5%, except beside narrow peaks and in dips. Those at the Fermi level are averaged over about 0.1 eV, so beside a steep edge they take in its tail.", "The rest of the states lies in shells that aren't named, such as most elements' outer s, or in no orbital, as between the atoms. Most metals' empty p shells aren't projected on, so their neighbours' counts and shares take in part of that weight.", "The d shell of Tb is wide enough to take in part of the neighbours' states, so its weight in the filled states and at the Fermi level can be too high.", "These states are calculated without spin–orbit coupling, which would split In 5p.", "The remaining notes are on the crystal's structure and ground state.", "Tb is calculated as trivalent, with its 4f electrons held in the core, so their moment and levels are left out. Its PAW file is pslibrary's, regenerated with an added f projector that was set by agreement with VASP."], "caution": "The crystal's structure or ground state is in some doubt; see the notes after the results.", "structure": {"cell": {"a": 7.697, "c": 3.818}, "sites": [["Tb", "3f", 0.4085, 0, 0], ["Pd", "1a", 0, 0, 0], ["Pd", "2d", "1/3", "2/3", 0.5], ["In", "3g", 0.7412, 0, 0.5]], "relaxed_in": "r²SCAN", "starting_structure": "a calculated one from the Materials Project"}, "values": {"filled_shells": {"Tb 5d": {"electrons_per_atom": 2.0, "centre_eV": -2.27, "lower_mark_eV": -5.4, "upper_mark_eV": -0.2}, "Pd 4d": {"electrons_per_atom": 9.3, "centre_eV": -3.33, "lower_mark_eV": -4.1, "upper_mark_eV": -2.4}, "In 5s": {"electrons_per_atom": 1.1, "centre_eV": -5.79, "lower_mark_eV": -7.6, "upper_mark_eV": -1.8}, "In 5p": {"electrons_per_atom": 2.2, "centre_eV": -2.32, "lower_mark_eV": -5.2, "upper_mark_eV": -0.3}}, "states_at_the_fermi_level_per_eV_per_atom": 0.82, "mean_states_per_eV_per_atom_in_ranges_from_the_fermi_level": {"−1.5 to 0 eV": 0.52, "−0.3 to 0 eV": 0.71, "0 to 0.3 eV": 0.56, "0 to 1.5 eV": 0.42}, "shares_at_the_fermi_level_percent": {"Tb 5d": 46, "In 5p": 36, "Pd 4d": 8, "In 5s": 1, "the rest": 9}, "states_at_the_fermi_level_per_eV_per_atom_of_its_element": {"Tb 5d": 1.13, "Pd 4d": 0.2, "In 5s": 0.031, "In 5p": 0.88}}, "ground_state": {"method": "r²SCAN", "program": "our DFT code", "energy_above_hull_meV_per_atom": 0, "magnetic_order_without_4f_moments": "none"}, "notes_on_the_results": {"notes": ["Within 1.5 eV of the Fermi level the density of states, per eV and atom and averaged over about 0.1 eV, is highest (0.83) at −0.05 eV. It stays above half of that from −1.28 to +0.38 eV. Within 1.5 eV of the Fermi level it is lowest (0.22) at −1.45 eV.", "The remaining notes are on the crystal's structure and ground state.", "Learned potentials relaxed some other structures of this formula and put them higher, and DFT didn't calculate them, so one may still be lower."]}, "run_times": {"this_property": ["Our DFT code, r²SCAN single point with density of states (9 atoms, 324 k-points, 1,700-point k-mesh for the density of states): 24 s on 16 vCPUs (AMD EPYC)."]}}